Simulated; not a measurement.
{"formula": "TlV(SO4)2", "space_group": "R-3", "property": "orbital make-up of the electronic states", "method": {"name": "r²SCAN+U (U = 1 eV on V), with Löwdin's projections of the states", "program": "our DFT code", "known_error": "In our tests on eleven compounds of Cr to Ni, VASP's U, which acts on other orbitals than our DFT code's, gave the d states 1 to 9 points more of the valence edge, in one made the lowest empty state another band's, and moved the d states' centre up by up to 0.4 eV and the anion's p down by up to 0.6 in the five where those were compared, while another choice of orbitals often changes a share by 10 to 60% of itself."}, "notes": ["Our DFT code projects the states on free atoms' orbitals, made orthogonal by Löwdin's method, and our own script averages over energy, so counts and shares are approximate.", "A shell's centre is the mean energy of the middle 80% of its filled states, over all its element's atoms, and its marks are the means around their 10% and 90% points. Its count includes its share of the bonds, so a formally empty shell has one too.", "What a shell has below the lowest energy that is counted, as in the 2s bands of N, O and F, is left out, so its count can be short.", "Energies are from the valence-band top, and states are counted down to −12 eV, or −17 for Tl 6s. A shell may have gaps between its marks, so its centre is a mean and needn't be a level. Weight in a distant band can pull a mark far out, and the centre too.", "The U lowers the filled states of the shell that it acts on and raises the empty ones, so these figures depend on its size.", "The shares of the highest filled and the lowest empty state are means over any states that are degenerate with them. Those within 0.3 eV can differ, since a flatter band nearby can outweigh that state.", "The rest of the states lies in shells that aren't named, such as most elements' outer s, or in no orbital, as between the atoms. Most metals' empty p shells aren't projected on, so their neighbours' counts and shares take in part of that weight.", "These states are calculated without spin–orbit coupling, which would split Tl 6p.", "The remaining notes are on the crystal's structure and ground state.", "In our tests on oxides, the gap in r²SCAN with a U missed measured ones by 0.5 eV on average, and was about as often too wide as too narrow.", "r²SCAN+U can choose the wrong magnetic order, or give one to a crystal that really has none."], "caution": "The crystal's structure or ground state is in some doubt; see the notes after the results.", "structure": {"cell": {"a": 4.839, "c": 24.773}, "sites": [["Tl", "3a", 0, 0, 0], ["V", "3b", 0, 0, 0.5], ["S", "6c", 0, 0, 0.2345], ["O", "6c", 0, 0, 0.2933], ["O", "18f", 0.0289, 0.3949, 0.881]], "relaxed_in": "r²SCAN+U (U = 1 eV on V)", "starting_structure": "a calculated one from the Alexandria database"}, "values": {"filled_shells": {"Tl 6s": {"electrons_per_atom": 2.0, "centre_eV": -2.95, "lower_mark_eV": -5.1, "upper_mark_eV": -1.2}, "Tl 6p": {"electrons_per_atom": 0.4, "centre_eV": -4.53, "lower_mark_eV": -8.8, "upper_mark_eV": -2.0}, "V 3d": {"electrons_per_atom": 3.0, "centre_eV": -2.16, "lower_mark_eV": -7.5, "upper_mark_eV": -0.1}, "S 3p": {"electrons_per_atom": 1.2, "centre_eV": -7.5, "lower_mark_eV": -8.4, "upper_mark_eV": -4.8}, "O 2p": {"electrons_per_atom": 4.9, "centre_eV": -4.23, "lower_mark_eV": -8.4, "upper_mark_eV": -1.7}}, "shares_within_0.3_eV_of_the_valence_band_top_percent": {"V 3d": 71, "O 2p": 26, "the rest": 2}, "shares_within_0.3_eV_of_the_conduction_band_bottom_percent": {"V 3d": 84, "O 2p": 13, "S 3p": 1, "the rest": 1}, "shares_of_the_highest_filled_state_percent": {"V 3d": 69, "O 2p": 29, "the rest": 2}, "shares_of_the_lowest_empty_state_percent": {"V 3d": 87, "O 2p": 9, "S 3p": 2, "the rest": 2}, "other_spins_edge_below_the_valence_band_top_eV": 1.12, "other_spins_edge_above_the_conduction_band_bottom_eV": 1.3, "top_and_bottom_have_opposite_spins": false}, "ground_state": {"method": "r²SCAN+U", "program": "our DFT code", "energy_above_hull_meV_per_atom": 0, "magnetic_order": "ferromagnetic", "kind_of_order_is_decided_in_this_method": false}, "repeats": [{"of": "the analysis of the shells", "report": ["Our own script projected VASP's r²SCAN+U states of our DFT code's structure on free atoms' orbitals, made orthogonal by Löwdin's method, so counts and shares are approximate.", "VASP can't search for the lowest filling of the d orbitals, so it was started from the one that our DFT code found, and kept that.", "Filled states per atom, of the shells that this analysis covers, with their centre, and in brackets their mean energies around the 10% and the 90% mark: Tl 6s, 2.0 electrons at −3.06 eV (−5.26 to −1.34); Tl 6p, 0.4 electrons at −4.58 eV (−8.70 to −2.07); V 3d, 3.0 electrons at −2.13 eV (−7.61 to −0.08); S 3p, 1.2 electrons at −7.61 eV (−8.53 to −4.78); O 2p, 4.9 electrons at −4.35 eV (−8.54 to −1.81).", "Energies are from the valence-band top, and states are counted down to −12 eV, or −17 for Tl 6s. A shell may have gaps between its marks, and a little weight in a distant band can pull either one far out.", "VASP's U acts on other orbitals than our DFT code's. In our tests on eleven crystals it gave the metal's d states 1 to 9 percentage points more of the valence edge, and in one the lowest empty state was another band's. It put the d states' centre up to 0.4 eV higher in the five where that was compared, and in two of those the anion's p centre 0.3 to 0.6 eV lower."]}, {"of": "the analysis of the band edges", "report": ["Our own script projected VASP's r²SCAN+U states of our DFT code's structure on free atoms' orbitals, made orthogonal by Löwdin's method, so counts and shares are approximate.", "VASP can't search for the lowest filling of the d orbitals, so it was started from the one that our DFT code found, and kept that.", "States within 0.3 eV of the valence-band top: 74% V 3d, 23% O 2p and 1% S 3p. The highest filled state itself is 72% V 3d and 26% O 2p.", "States within 0.3 eV of the conduction-band bottom: 84% V 3d, 13% O 2p and 1% S 3p. The lowest empty state itself is 87% V 3d, 9% O 2p and 2% S 3p.", "The analysis covers only Tl 6s, Tl 6p, V 3d, S 3p and O 2p, so any other shell, such as the s of V, counts among the other orbitals, however large its part.", "The other spin's edge lies 1.22 eV below the top and 1.26 eV above the bottom. The top and the bottom have the same spin.", "VASP's U acts on other orbitals than our DFT code's. In our tests on eleven crystals it gave the metal's d states 1 to 9 percentage points more of the valence edge, and in one the lowest empty state was another band's. It put the d states' centre up to 0.4 eV higher in the five where that was compared, and in two of those the anion's p centre 0.3 to 0.6 eV lower."]}], "notes_on_the_results": {"notes": ["The remaining notes are on the crystal's structure and ground state.", "The magnetic order is undecided, since the lowest states are too close to rank with confidence.", "The electrons with a U may settle in several states, and this is the lowest that a search found in this cell."]}, "run_times": {"this_property": ["Our DFT code, r²SCAN+U single point with density of states (12 atoms, 6×6×6 k-mesh, 14×14×14 k-mesh for the density of states, spin-polarised): 88 s on 16 vCPUs (Intel Xeon)."]}}